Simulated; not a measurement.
{"formula": "RhIr", "space_group": "C2/m", "property": "relaxed structure and formation energy", "method": {"name": "r²SCAN", "program": "our DFT code", "known_error": "On alloys and other crystals with few anions or none in our tests, it missed measured formation enthalpies by 0.05 eV per atom and volumes by 1.5% on average. Its competing phases and elements may have used any of our builds. Put on one zero, their energies agreed within 0.13 meV per atom in nine of ten, but about one magnetic run in fifty ended in another state."}, "notes": ["A learned potential took the relaxation's first steps, and DFT finished it. No distortion of lower symmetry was looked for, except any that an order of spins or orbitals brings, so the crystal may be unstable against one.", "The values with spin–orbit coupling rest on a further run, with no atom moved. All the others leave it out. In our tests on six compounds, our DFT code and VASP differed by 0.01 eV per atom on average in the coupling's effect on the formation energy.", "The hull is built from a list of measured and predicted phases of these elements, in the same method. Most of those were relaxed by a learned potential and then loosely by DFT, which in a few left the potential's cell as it was.", "In our tests the cohesive energies of 22 transition metals missed by 0.4 eV per atom on average, and a compound carries its elements' errors in proportion.", "The states at the Fermi level are averaged over about 0.1 eV.", "The formation energy is relative to fcc Rh and fcc Ir."], "values": {"formation_energy_eV_per_atom": -0.031, "energy_above_hull_meV_per_atom": 0, "cohesive_energy_eV_per_atom": 6.31, "band_gap_eV": 0.0, "states_at_fermi_level_per_eV_per_atom": 0.94, "unenhanced_sommerfeld_coefficient_mJ_per_K2_per_mol_of_atoms": 2.21, "density_g_per_cm3": 17.57, "volume_Å3_per_atom": 13.95, "magnetic_order": "none", "formation_energy_with_spin_orbit_eV_per_atom": -0.042, "band_gap_with_spin_orbit_eV": 0.0, "states_at_fermi_level_with_spin_orbit_per_eV_per_atom": 0.96, "dimensions_of_bonding": 3, "is_polar": false, "nearest_neighbours_Å": {"Ir–Ir": 2.67, "Rh–Rh": 2.68}, "neighbours": {"Rh": "5 Rh (1 at 2.68, 2 at 2.70 and 2 at 2.72 Å) and 7 Ir (2 at 2.69 and 5 at 2.71 Å) [cuboctahedron]", "Ir": "5 Ir (2 at 2.67, 2 at 2.70 and 1 at 2.71 Å) and 7 Rh (2 at 2.69 and 5 at 2.71 Å) [cuboctahedron]"}, "lowest_mixture_of_other_formulas": [{"formula": "Rh4Ir5", "space_group": "I4/mmm", "share_of_atoms": 0.75, "formation_energy_eV_per_atom": -0.028, "structure_is_from": "OQMD"}, {"formula": "Rh2Ir", "space_group": "Immm", "share_of_atoms": 0.25, "formation_energy_eV_per_atom": -0.025, "structure_is_from": "Alexandria"}], "energy_above_that_mixture_meV_per_atom": -4}, "structure": {"cell": {"a": 8.963, "b": 2.702, "c": 4.678, "beta": 99.98}, "sites": [["Rh", "4i", 0.1235, 0, 0.3745], ["Ir", "4i", 0.3734, 0, 0.1217]], "relaxed_in": "r²SCAN", "before_relaxation": {"source": "a calculated one from the Open Quantum Materials Database", "space_group": "C2/m", "cell": {"a": 9.03, "b": 2.718, "c": 4.718, "beta": 99.9}, "sites": [["Rh", "4i", 0.1234, 0, 0.3741], ["Ir", "4i", 0.3733, 0, 0.1216]]}}, "notes_on_the_results": {"notes": ["Another structure of this formula, one from the Materials Project in space group R-3m, lies 6 meV per atom above the crystal.", "No lower state came from starting with parallel or opposed spins."]}, "run_times": {"relaxation_and_ground_state": ["The learned potential PET-MAD, first guess at the structure, which DFT may not use (4 atoms): 10 s on 4 vCPUs (Intel Xeon).", "Our DFT code, r²SCAN single point, 14 runs: from 8 s (4 atoms, 648 k-points, light settings) to 18 s (8 atoms, 320 k-points, spin-polarised, light settings) on 4 vCPUs (AMD EPYC), summing to 3.1 min.", "Our DFT code, r²SCAN single point, 2 runs (8 atoms, 320 k-points, spin-polarised, light settings): 16 to 17 s each on 16 vCPUs.", "Our DFT code, r²SCAN relaxation, 2 runs (4 atoms, 5 steps): 6 s (756 k-points) and 20 s (3,456 k-points) on 16 vCPUs (AMD EPYC).", "Our DFT code, r²SCAN single point with band energies (4 atoms, 900 k-points, bands at 914 k-points): 8 s on 16 vCPUs (AMD EPYC).", "Our DFT code, r²SCAN single point with density of states (4 atoms, 2,592 k-points): 13 s on 16 vCPUs (AMD EPYC).", "Our DFT code, r²SCAN+SOC single point with density of states (4 atoms, 2,592 k-points): 29 s on 16 vCPUs (AMD EPYC).", "Together these used 42 vCPU-minutes."]}}